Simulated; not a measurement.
{"formula": "Hf9Mo4B", "space_group": "P6_3/mmc", "property": "electric field gradients and quadrupole couplings", "method": {"name": "r²SCAN", "program": "dft", "known_error": "In our tests on 74 crystals, 83 quadrupole couplings of various elements lay typically 10% from the measured ones, and within 25% four times in five, though small ones can be far off."}, "notes": ["The gradients are for atoms at rest. Vzz is the tensor's principal value of largest size. A coupling is the size of eQVzz/h, for the isotope's tabulated quadrupole moment Q (Stone, IAEA, INDC(NDS)-0833, 2021). A site's number counts its element's sites in the structure's order.", "Spin–orbit coupling is left out, which can move the gradients at and beside Hf. In our tests it moved some heavy elements' by next to nothing, and Bi's in Bi₂Se₃ by over half."], "caution": "Some of these results are doubtful; see the notes after them.", "values": {"sites": {"Hf1": {"Vzz_1e21_V_per_m2": -28.9, "asymmetry": 0.02, "isotope": "177Hf", "quadrupole_coupling_size_MHz": 2357, "highest_NQR_line_MHz": 505}, "Hf2": {"Vzz_1e21_V_per_m2": -17.4, "asymmetry": 0.92, "isotope": "177Hf", "quadrupole_coupling_size_MHz": 1418, "highest_NQR_line_MHz": 276}, "Mo1": {"Vzz_1e21_V_per_m2": 7.42, "asymmetry": 0.0, "isotope": "95Mo", "quadrupole_coupling_size_MHz": 3.95, "highest_NQR_line_MHz": 1.18}, "Mo2": {"Vzz_1e21_V_per_m2": -3.7, "asymmetry": 0.91, "isotope": "95Mo", "quadrupole_coupling_size_MHz": 1.97, "highest_NQR_line_MHz": 0.528}, "B": {"Vzz_1e21_V_per_m2": -0.82, "asymmetry": 0.0, "Vzz_axis": "along c", "isotope": "11B", "quadrupole_coupling_size_MHz": 0.807, "highest_NQR_line_MHz": 0.403}}}, "structure": {"cell": {"a": 8.541, "c": 8.476}, "sites": [["Hf", "6h", 0.5404, 0.0808, 0.25], ["Hf", "12k", 0.2037, 0.4074, 0.0551], ["Mo", "2a", 0, 0, 0], ["Mo", "6h", 0.8895, 0.779, 0.25], ["B", "2c", "1/3", "2/3", 0.25]], "relaxed_in": "r²SCAN", "starting_structure": "a measured one from the Crystallography Open Database"}, "ground_state": {"method": "r²SCAN", "program": "dft", "energy_above_hull_meV_per_atom": 0, "magnetic_order": "none"}, "notes_on_the_results": {"notes": ["By Löwdin's projections, B's p orbital along the axis of Vzz holds 1.03 electrons, and the two across it 0.93 each on average. These counts move charge from anions to cations, so they compare only between sites with like neighbours, and to about 0.03 electron. In our tests an imbalance of under 0.2 electron followed the gradient poorly.", "At Hf1, Hf2, Mo1 and Mo2, a coarser mesh of k-points may change the gradient by up to a quarter, or by 0.04 × 10²¹ V/m² where it is small.", "Where the asymmetry is near 1, Vzz's sign and axis say little."]}, "run_times": {"this_property": ["r²SCAN single point with electric field gradients, 2 runs (28 atoms): 24 s (5×5×5 k-mesh) and 30 s (6×6×6 k-mesh) on 16 vCPUs (AMD EPYC).", "r²SCAN single point (28 atoms, 6×6×6 k-mesh): 53 s on 16 vCPUs (AMD EPYC).", "Together these used 29 vCPU-minutes."]}}